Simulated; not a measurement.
{"material": "anatase TiO₂ with 2 Al for Ti and 1 O vacancy in 32 formula units, in the lowest arrangement found, stress-free", "wanted": "its permittivity, soft modes and gap, as a capacitor's dielectric", "series": ["anatase TiO₂ with n times 2 Al for Ti and 1 O vacancy, in the lowest arrangement found, stress-free: the share changes"], "method": "Plane-wave PAW DFT in VASP 6.6.1 (a patched build, r10), at 0 K and without spin, in a neutral periodic cell, Ti₃₀Al₂O₆₃. It has a cutoff of 600 eV, mostly the GW potentials, a correction for Pulay stress, and 2 k-points, moved a quarter of a step off Γ. The learned potential PET-MAD relaxed all 149 distinct arrangements of the added and missing atoms. It then searched for distortions from 222 shaken starts, and PBEsol relaxed its lowest 6 minima and went on from the lowest. The arrangements had two searches, of which the second and longer favoured symmetric ones, and replaced the first only if PBEsol put it 3 meV per formula unit lower. Each functional relaxed the atoms and the lattice itself, and went on downhill wherever a vibration at Γ was unstable, alone or with a strain, whose stiffness was taken from the learned potential. So only distortions with this cell's period were tried. Force constants are by central differences: along all 282 directions in PBEsol, and along the soft and polar ones (37 in r²SCAN+rVV10 and 43 in the LDA) in the others, with PBEsol's between the rest. Optical permittivities and Born charges are by perturbation theory, which VASP doesn't have for meta-GGAs. So each permittivity that is labelled r²SCAN+rVV10 has that functional's structure and forces, but PBEsol's optical part and Born charges on that structure. For fields of 1 MV/cm, the atoms are relaxed at fixed strain under the field's forces on their zero-field Born charges, with the symmetry that the field leaves. Gaps are on a finer mesh through Γ. A hybrid's is for the r²SCAN+rVV10 structure, as PBEsol's gap there plus the hybrid's change from it on a coarse mesh. The dielectric-dependent hybrid is PBE0 with its share of exact exchange set to 1 over PBEsol's mean optical permittivity there.", "definitions": "Permittivities are relative and at fixed strain, for one domain with classical ions at 0 K, and have no part from moving walls, hopping defects or carriers. a, b and c are the conventional axes of the ideal anatase structure, as this cell deforms them. Where it shears them, values along a, b and c are along the three perpendicular directions that lie nearest to them. A mean is a third of the trace. A numerical range is for every force constant being 0.1 eV/Å² stiffer or softer, and a permittivity is given as over a value where a direction that carries a dipole is too flat to resolve. The permittivity between two fields is the change in electric displacement over the change in field, each applied to the relaxed cell. An axis's soft mode is the lowest transverse vibration that gives at least a tenth of the ions' permittivity along it, or else the one that gives most. Where several give about a tenth, a slight change in the forces can change which that is. A negative frequency is an imaginary one. A polar distortion is one that allows a polarisation which the ions on their ideal sites wouldn't, and may be only a dopant's off-centring. Shifts are from the nearest ideal sites, less the anions' mean shift. Their polarisation has no part from the electrons, and includes that of the atoms that move around a dopant or vacancy, which isn't ferroelectricity. Space groups hold within 0.012 Å, and coordinations are Hoppe's effective ones. A cell's framework is the bonds of the cations on Ti's sites, up to 1.3 times each one's mean length. The cell counts as its phase while it keeps most of the ideal framework's bonds, gains few others, and keeps roughly its shape, so it may be tilted, distorted, or rebuilt around a dopant.", "known_errors": ["Against measurements, where the first method is judged by marks that were set beforehand. In these checks alone, a cell with any polar distortion counts as having a 1/ε of 0, since none of the measured crystals is ferroelectric.", "1/ε of rutile, anatase, SnO₂ and GeO₂ at room temperature, in r²SCAN+rVV10, PBEsol and the LDA: 7 values are off by a mean 27%, 31% and 21%, or with signs −23%, −31% and −19% (mark 20%). That misses.", "1/ε of rutile, titanates and BaZrO₃ under 50 K, in r²SCAN+rVV10, PBEsol and the LDA: 6 values are off by a mean 32%, 49% and 31%, or with signs −27%, −49% and −2.7% (mark 20%). That misses.", "1/ε between undoped oxides or their axes, in r²SCAN+rVV10, PBEsol and the LDA: 20 changes are off by 23%, 24% and 26% of their mean size (mark 50%); the sign is right in 20, 20 and 20 of 20 (mark 80%). That passes. Scored again afterwards, with each polar cell's own permittivity: 20 changes are off by 24%, 26% and 26% of their mean size; the sign is right in 20, 19 and 20 of 20.", "1/ε with doping or alloying, in rutile, perovskites and MgO, where Al in rutile has only a sign, in r²SCAN+rVV10, PBEsol and the LDA: 7 changes are off by 132%, 122% and 136% of their mean size (mark 50%); the sign is right in 8, 5 and 7 of 10 (mark 80%). That misses. Scored again afterwards, with each polar cell's own permittivity: 7 changes are off by 62%, 72% and 63% of their mean size; the sign is right in 8, 6 and 7 of 10.", "SrTiO₃'s permittivity between ±1 MV/cm at room temperature, from a fit that is probably extrapolated, and which of two directions in rutile a field lowers more, in r²SCAN+rVV10, PBEsol and the LDA: 1 value is off by 39%, 54% and 17%, or with signs 39%, 54% and 17% (mark 30%); the sign is right in 1, 1 and 1 of 1 (mark 100%). That misses.", "Undoped oxides' soft modes at room temperature, in r²SCAN+rVV10, PBEsol and the LDA: 11 values are off by a mean 17%, 27% and 15%, or with signs −14%, −27% and −9% (mark 15%). That misses.", "Undoped oxides' lattice constants at room temperature, in r²SCAN+rVV10, PBEsol and the LDA: 12 values are off by a mean 0.2%, 0.3% and 1.2%, or with signs −0.2%, −0.3% and −1.2% (mark 0.5%). That passes.", "Undoped oxides' optical permittivity, which for the first method is PBEsol's on its structure, in r²SCAN+rVV10, PBEsol and the LDA: 7 values are off by a mean 15%, 16% and 15%, or with signs 15%, 16% and 15% (mark 10%). That misses.", "Undoped oxides' gaps, mostly optical ones, in HSE06, the dielectric-dependent hybrid, r²SCAN+rVV10, PBEsol and the LDA: 18 values are off by a mean 8%, 6%, 29%, 42% and 40%, or with signs −2.6%, 3.0%, −29%, −42% and −40% (mark 10%); 11 changes are off by 38%, 20%, 38%, 48% and 43% of their mean size (mark 50%); the sign is right in 10, 11, 10, 9 and 10 of 11 (mark 80%). That passes.", "A ferroelectric cell's permittivity is that of one frozen domain. So a dopant or strain that makes it more polar can lower it here, and yet raise it at room temperature, by bringing the Curie point nearer. No such permittivity has a check against measurements.", "A finer k-mesh moved a soft mode's force constant by up to 0.1 eV/Å² in rutile, anatase and SrTiO₃, which is about 3% of a permittivity of 100, and 30% of one of 1,000. Equivalent axes can differ by as much. Four cases were repeated whole on finer meshes, which moved their gaps by under 1%.", "In the first 63 repeats in Quantum ESPRESSO, with other potentials, PBEsol's 1/ε differed by a median 3%. Soft crystals differed more: KTaO₃'s permittivity was about 330 here and 2,500 there, and BaO's 109 and 75.", "A doped cell is one arrangement, and not an average over them. So the arrangement, and the cell's shape, can decide the sign of a change, and of a trend with the share.", "The learned potential slightly favours polar forms. Of the first 135 cells that were searched again from another seed, two ended lower, by 1 and 4 meV per formula unit. "], "static_permittivity_along_a_b_c": {"r²SCAN+rVV10": [45.2, 52.6, 25.4], "PBEsol": [48.9, 57.9, 26.9], "LDA": [42.4, 48.2, 25.0]}, "mean_static_permittivity": {"r²SCAN+rVV10": 41.1, "PBEsol": 44.6, "LDA": 38.5}, "optical_permittivity_along_a_b_c": {"PBEsol on the r²SCAN+rVV10 structure": [6.47, 6.35, 5.98], "PBEsol": [6.46, 6.33, 5.97], "LDA": [6.5, 6.37, 5.98]}, "along b (the most polarisable axis in PBEsol)": {"static_permittivity's_numerical_range": {"r²SCAN+rVV10": [51.5, 54.0], "PBEsol": [56.7, 59.3], "LDA": [47.3, 49.4]}, "permittivity_between_fields_of_±1_MV_per_cm": {"r²SCAN+rVV10": 52.2, "PBEsol": 57.2, "LDA": 47.9}, "polarisation_gained_in_each_field_uC_per_cm2": {"r²SCAN+rVV10": [4.53, 4.53], "PBEsol": [4.98, 4.98], "LDA": [4.15, 4.15]}, "energy_stored_in_each_field_J_per_cm3": {"r²SCAN+rVV10": [2.26, 2.26], "PBEsol": [2.47, 2.47], "LDA": [2.07, 2.07]}}, "soft_mode_along_a_b_c_per_cm": {"r²SCAN+rVV10": [234, 239, 338], "PBEsol": [224, 230, 326], "LDA": [248, 238, 349]}, "its_share_of_the_ions'_permittivity": {"r²SCAN+rVV10": [0.1, 0.11, 0.16], "PBEsol": [0.14, 0.23, 0.12], "LDA": [0.15, 0.13, 0.42]}, "the_cell's_lowest_and_highest_optical_vibration_per_cm": {"PBEsol": [63, 927]}, "gap_eV": {"r²SCAN+rVV10": 2.65, "PBEsol": 2.24, "LDA": 2.21, "HSE06": 3.8, "dielectric-dependent hybrid": 3.7}, "dielectric-dependent_hybrid's_share_of_exact_exchange": 0.16, "space_group": {"r²SCAN+rVV10": "C2/m", "PBEsol": "C2/m", "LDA": "C2/m"}, "a_b_c_A": {"r²SCAN+rVV10": [3.75, 3.796, 9.555], "PBEsol": [3.747, 3.794, 9.576], "LDA": [3.719, 3.764, 9.491]}, "angles_deg": {"r²SCAN+rVV10": [90.3, 90.0, 90.0], "PBEsol": [90.2, 90.0, 90.0], "LDA": [90.3, 90.0, 90.0]}, "volume_per_formula_unit_A3": {"r²SCAN+rVV10": 34.01, "PBEsol": 34.03, "LDA": 33.22}, "mean_polar_shift_of_Ti_along_a_b_c_A": {"r²SCAN+rVV10": [0.0, 0.0, 0.0], "PBEsol": [0.0, 0.0, 0.0], "LDA": [0.0, 0.0, 0.0]}, "what_explains_them_in_r²SCAN+rVV10": {"by_element": {"Ti": {"mean_bond_A": 1.94, "shortest_bond_A": 1.784, "coordination": 5.9, "largest_shift_A": 0.31, "mean_PBEsol_born_charge_along_a_b_c_e": [6.35, 6.25, 5.59]}, "Al": {"mean_bond_A": 1.835, "shortest_bond_A": 1.768, "coordination": 4.9, "largest_shift_A": 0.34, "mean_PBEsol_born_charge_along_a_b_c_e": [4.06, 2.81, 3.6]}, "O": {"largest_shift_A": 1.22, "mean_PBEsol_born_charge_along_a_b_c_e": [-3.15, -3.07, -2.77]}}, "framework's_bonds": {"ideal": 189, "lost": 1, "new": 0}, "cations_on_the_sites_beside_each_anion_vacancy": ["Al Ti Ti"], "valence_edge": {"over_the_mean_potential_at_the_oxygen_cores_eV": 122.27, "elements'_shares": {"O": 0.98}}, "conduction_edge": {"over_the_mean_potential_at_the_oxygen_cores_eV": 124.91, "elements'_shares": {"Ti": 0.97}}}, "changes": {"from": "anatase TiO₂, stress-free", "1000 over the mean static permittivity": {"r²SCAN+rVV10": 3.4, "PBEsol": 3.1, "LDA": 3.6, "methods_agree_on_the_sign": "yes"}, "the permittivity between fields of ±1 MV/cm along the most polarisable axis": {"r²SCAN+rVV10": -5.1, "PBEsol": -5.4, "LDA": -5.2, "methods_agree_on_the_sign": "yes"}, "the gap, in eV": {"r²SCAN+rVV10": 0.1, "PBEsol": 0.1, "LDA": 0.1, "HSE06": 0.11, "dielectric-dependent hybrid": 0.2, "methods_agree_on_the_sign": "yes"}}, "r²SCAN+rVV10_structure": {"cell_A": [[0.0, -0.022, 9.555], [7.501, 7.592, -0.018], [-7.501, 7.592, -0.018]], "fractional_positions": {"Ti": "0.4971 0.9995 0.7486; 0.7473 0.1241 0.8730; 0.5045 0.9996 0.2507; 0.0027 0.9928 0.5049; 0.5025 0.2492 0.4975; 0.2491 0.1309 0.6188; 0.7546 0.1242 0.3751; 0.0017 0.2487 0.7491; 0.5042 0.4973 0.7506; 0.2500 0.3746 0.8750; 0.7475 0.3731 0.6263; 0.7493 0.6262 0.8745; 0.9957 0.0012 0.0012; 0.5045 0.2507 0.9996; 0.2560 0.1225 0.1225; 0.0059 0.2453 0.2453; 0.5025 0.4975 0.2492; 0.7546 0.3751 0.1242; 0.9899 0.4810 0.4810; 0.5042 0.7506 0.4973; 0.2619 0.6427 0.6427; 0.7475 0.6263 0.3731; 0.2458 0.8784 0.8784; 0.7493 0.8745 0.6262; 0.0027 0.5049 0.9928; 0.4971 0.7486 0.9995; 0.2491 0.6188 0.1309; 0.0017 0.7491 0.2487; 0.2500 0.8750 0.3746; 0.7473 0.8730 0.1241", "Al": "0.2644 0.3548 0.3548; 0.9873 0.7689 0.7689", "O": "0.7077 0.0020 0.7477; 0.2913 0.9984 0.7481; 0.9564 0.1277 0.8762; 0.5422 0.1224 0.8747; 0.7096 0.0012 0.2490; 0.2953 0.9960 0.2475; 0.2093 0.0027 0.4966; 0.7078 0.2474 0.5005; 0.4550 0.1262 0.6229; 0.9604 0.1253 0.3756; 0.5440 0.1216 0.3760; 0.0424 0.1210 0.6271; 0.2899 0.2579 0.4982; 0.7968 0.9974 0.5008; 0.2075 0.2518 0.7477; 0.7097 0.5014 0.7480; 0.4618 0.3718 0.8723; 0.9535 0.3680 0.6197; 0.5420 0.3757 0.6222; 0.0442 0.3760 0.8719; 0.2982 0.5039 0.7557; 0.7900 0.2514 0.7519; 0.9618 0.6255 0.8658; 0.5439 0.6232 0.8763; 0.2082 0.9989 0.9989; 0.7096 0.2490 0.0012; 0.4606 0.1248 0.1248; 0.0435 0.1248 0.1248; 0.2953 0.2475 0.9960; 0.7912 0.9989 0.9989; 0.2142 0.2426 0.2426; 0.7078 0.5005 0.2474; 0.4578 0.3675 0.3675; 0.9604 0.3756 0.1253; 0.5440 0.3760 0.1216; 0.0713 0.3739 0.3739; 0.2899 0.4982 0.2579; 0.7964 0.2526 0.2526; 0.1259 0.5618 0.5618; 0.7097 0.7480 0.5014; 0.4629 0.6272 0.6272; 0.9535 0.6197 0.3680; 0.5420 0.6222 0.3757; 0.2982 0.7557 0.5039; 0.7889 0.4965 0.4965; 0.1805 0.7498 0.7498; 0.4553 0.8711 0.8711; 0.9618 0.8658 0.6255; 0.5439 0.8763 0.6232; 0.0375 0.8811 0.8811; 0.7940 0.7562 0.7562; 0.2093 0.4966 0.0027; 0.7077 0.7477 0.0020; 0.4550 0.6229 0.1262; 0.0424 0.6271 0.1210; 0.2913 0.7481 0.9984; 0.7968 0.5008 0.9974; 0.2075 0.7477 0.2518; 0.4618 0.8723 0.3718; 0.9564 0.8762 0.1277; 0.5422 0.8747 0.1224; 0.0442 0.8719 0.3760; 0.7900 0.7519 0.2514"}}, "run_times": ["a search with the learned potential PET-MAD (95 atoms): 726 s on 16 vCPUs (Intel Xeon).", "a search with the learned potential PET-MAD (95 atoms): 1,202 s on 32 vCPUs (AMD EPYC).", "PBEsol relaxation in VASP, 8 runs (95 atoms): 682 to 1,396 s each on 32 vCPUs (AMD EPYC, Intel Xeon).", "PBEsol forces on displaced atoms in VASP, 14 runs (95 atoms): 2,856 to 7,891 s each on 32 vCPUs (AMD EPYC, Intel Xeon).", "r²SCAN+rVV10 relaxation in VASP, 2 runs (95 atoms): 2,129 to 5,403 s each on 32 vCPUs (AMD EPYC).", "PBEsol permittivity and Born charges by perturbation theory in VASP, 2 runs (95 atoms): 11,523 to 13,699 s each on 32 vCPUs (AMD EPYC).", "r²SCAN+rVV10 forces on displaced atoms in VASP, 10 runs (95 atoms): 1,591 to 2,587 s each on 32 vCPUs (AMD EPYC).", "r²SCAN+rVV10 relaxation under constant forces in VASP (95 atoms): 3,337 s on 32 vCPUs (AMD EPYC).", "r²SCAN+rVV10 levels on a fine mesh in VASP (95 atoms): 2,515 s on 32 vCPUs (AMD EPYC).", "PBEsol relaxation under constant forces in VASP (95 atoms): 1,243 s on 32 vCPUs (AMD EPYC).", "PBEsol levels on a fine mesh in VASP, 2 runs (95 atoms): 2,390 to 4,599 s each on 32 vCPUs (AMD EPYC, Intel Xeon).", "LDA relaxation in VASP, 2 runs (95 atoms): 602 to 1,223 s each on 32 vCPUs (AMD EPYC).", "LDA forces on displaced atoms in VASP, 5 runs (95 atoms): 1,502 to 7,388 s each on 32 vCPUs (AMD EPYC, Intel Xeon).", "LDA permittivity and Born charges by perturbation theory in VASP (95 atoms): 10,545 s on 32 vCPUs (AMD EPYC).", "LDA relaxation under constant forces in VASP (95 atoms): 1,082 s on 32 vCPUs (AMD EPYC).", "LDA levels on a fine mesh in VASP (95 atoms): 1,801 s on 32 vCPUs (AMD EPYC).", "HSE06 single point in VASP (95 atoms): 4,727 s on 32 vCPUs (AMD EPYC).", "dielectric-dependent hybrid single point in VASP (95 atoms): 2,174 s on 32 vCPUs (AMD EPYC)."]}